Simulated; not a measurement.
{"formula": "RhCuZnGa", "space_group": "Pmmm", "property": "plasma frequency and Fermi velocity", "method": {"name": "r²SCAN", "program": "The DFT code and BoltzTraP2 26.3.1", "known_error": "In our tests on 28 metals, its plasma frequencies missed the measured ones by 13% in the median and were mostly too high, most of all in the magnets Fe and FeSn, at 1.7 and 2.6 times the measured."}, "notes": ["BoltzTraP2 interpolated the bands from 1530 irreducible k-points. The sums over the Fermi surface are at 300 K, without spin–orbit coupling. The plasma frequency is Drude's, unscreened. All electrons are taken to have one mean free path λ, which isn't calculated. Correlations that make electrons heavier are left out."], "structure": {"cell": {"a": 3.43, "b": 3.869, "c": 3.959}, "sites": [["Rh", "1a", 0, 0, 0], ["Cu", "1g", 0, 0.5, 0.5], ["Zn", "1d", 0.5, 0, 0.5], ["Ga", "1f", 0.5, 0.5, 0]], "relaxed_in": "r²SCAN", "starting_structure": "a calculated one from the Alexandria database"}, "values": {"plasma_frequency_eV": 6.12, "rms_fermi_velocity_1e5_m_per_s": 6.14, "resistivity_times_mean_free_path_1e-16_ohm_m2": 8.78, "lowest_plasma_frequency_eV": 5.66, "highest_plasma_frequency_eV": 6.67, "resistivity_times_mean_free_path_along_best_axis_1e-16_ohm_m2": 8.03, "resistivity_times_mean_free_path_along_worst_axis_1e-16_ohm_m2": 9.22}, "ground_state": {"method": "r²SCAN", "program": "dft", "energy_above_hull_meV_per_atom": 62, "magnetic_order": "none"}, "notes_on_the_results": {"notes": ["The plasma frequency is 6.67 eV along a, 5.99 along b and 5.66 along c, with a root mean square of 6.12. On their own k-mesh, these sums have 0.50 states per eV and atom at the Fermi level.", "The resistivity times λ is 8.03 × 10⁻¹⁶ Ω m² along a, 9.21 along c and 9.22 along b, with a harmonic mean of 8.78."]}, "run_times": {"this_property": ["r²SCAN single point with band energies, 4 runs (4 atoms, 784 k-points): from 13 s (bands at 244 k-points) to 15 s (bands at 320 k-points) on 4 vCPUs (AMD EPYC), summing to 56 s.", "r²SCAN single point with band energies (4 atoms, 784 k-points, bands at 1,530 k-points): 7 s on 16 vCPUs (AMD EPYC).", "BoltzTraP2, band interpolation and Boltzmann transport, 3 runs (4 atoms, 3 bands): from 8 s (595 irreducible k-points) to 24 s (1,530 irreducible k-points) on 4 vCPUs (AMD EPYC), summing to 41 s.", "Together these used 8.3 vCPU-minutes."]}}